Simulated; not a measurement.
{"formula": "GaPO2S2", "space_group": "C2", "property": "band gap", "method": {"name": "HSE06, without phonons or spin–orbit coupling, but for the values that name the coupling", "program": "dft"}, "notes": ["Coordinates of k are in the reciprocal axes of the conventional cell."], "values": {"band_gap_eV": 4.23, "gap_type": "indirect", "valence_top_at": "zone-boundary point k = (0, 1, 0)", "conduction_bottom_at": "zone-boundary point k = (1, 0, −0.5)", "least_direct_gap_eV": 4.45, "least_direct_gap_at": "zone-boundary point k = (1, 0, −0.5)", "band_gap_with_spin_orbit_eV": 4.23}, "structure": {"cell": {"a": 7.231, "b": 8.285, "c": 4.821, "beta": 128.29}, "sites": [["Ga", "2a", 0, 0, 0], ["P", "2b", 0, 0.2369, 0.5], ["O", "4c", 0.1255, 0.1356, 0.8394], ["S", "4c", 0.2332, 0.3713, 0.49]], "relaxed_in": "r²SCAN", "starting_structure": "a calculated one from the Open Quantum Materials Database"}, "ground_state": {"method": "r²SCAN", "program": "dft", "energy_above_hull_meV_per_atom": 77, "band_gap_eV": 3.41, "magnetic_order": "none"}, "notes_on_the_results": {"notes": ["Spin–orbit coupling doesn't change the gap in r²SCAN on this structure, and so is taken not to change HSE06's."], "on_the_method": {"known_error": "In our tests on crystals other than halides to which it gave 4 to 6 eV, HSE06 missed 14 measured band gaps by 0.4 eV on average, nearly always too narrow, and 28 edges of absorption by as much, either way."}}, "run_times": {"this_property": ["HSE06 single point with band energies (6 atoms, 48 k-points, bands at 3 k-points): 11 s on 16 vCPUs (AMD EPYC).", "r²SCAN+SOC single point with band energies (6 atoms, 80 k-points, with a search for the band edges over many further k-points): 12 s on 16 vCPUs (AMD EPYC).", "Together these used 6.1 vCPU-minutes.", "Of these, the runs added for a study of the band edges with spin–orbit coupling (methods run: r²SCAN+SOC) used 3.2 vCPU-minutes.", "A calculation may also rest on runs that weren't added for it."]}}